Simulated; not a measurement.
{"formula": "C5H4O2S3", "space_group": "P2_1/c", "property": "relaxed structure and formation energy", "method": {"name": "r²SCAN+rVV10", "program": "dft", "known_error": "On molecular and organic crystals with hydrogen in our tests, none with a Hubbard U, it put 14 formation energies 0.1 eV per atom below their measured enthalpies, and made volumes 5% too small, on average. Its competing phases and elements may have used any of our builds. Put on one zero, their energies agreed within 0.13 meV per atom in nine of ten, but about one magnetic run in fifty ended in another state."}, "notes": ["The hull is built from a list of measured and predicted phases of these elements, in the same method. Most of those were relaxed by a learned potential and then loosely by DFT, which in a few left the potential's cell as it was.", "The formation energy leaves out zero-point energy, which matters with so much hydrogen.", "The cohesive energy is relative to free atoms, and not to free molecules.", "An organic compound can lie far above the hull and still keep, since its bonds change only over high barriers.", "The groups are judged by their atoms' distances, and leave out bonds to metals.", "A label such as C1 counts that element's sites, in the structure's order.", "The formation energy is relative to graphite, H₂ molecules, O₂ molecules and orthorhombic S₈.", "Our list of phases has no other structure of this formula, so none was compared."], "caution": "Some of these results are doubtful; see the notes after them.", "structure": {"cell": {"a": 5.447, "b": 13.156, "c": 10.831, "beta": 118.26}, "sites": [["C", "4e", 0.0737, 0.0508, 0.3688], ["C", "4e", 0.0844, 0.7024, 0.0339], ["C", "4e", 0.1051, 0.5588, 0.7117], ["C", "4e", 0.2033, 0.5602, 0.2187], ["C", "4e", 0.1946, 0.087, 0.8343], ["H", "4e", 0.1199, 0.501, 0.6431], ["H", "4e", 0.2248, 0.6256, 0.7137], ["H", "4e", 0.2068, 0.1458, 0.7661], ["H", "4e", 0.2977, 0.1132, 0.9425], ["O", "4e", 0.2377, 0.5197, 0.8537], ["O", "4e", 0.3528, 0.5007, 0.331], ["S", "4e", 0.1037, 0.703, 0.4372], ["S", "4e", 0.221, 0.1396, 0.5032], ["S", "4e", 0.3721, 0.6577, 0.181]], "relaxed_in": "r²SCAN+rVV10", "before_relaxation": {"source": "a measured one from the Crystallography Open Database", "space_group": "P2_1/c", "cell": {"a": 5.465, "b": 13.43, "c": 11.129, "beta": 118.11}, "sites": [["C", "4e", 0.0697, 0.0536, 0.3651], ["C", "4e", 0.0789, 0.7022, 0.0371], ["C", "4e", 0.0964, 0.5569, 0.7147], ["C", "4e", 0.2002, 0.5651, 0.219], ["C", "4e", 0.2012, 0.0796, 0.8313], ["H", "4e", 0.1104, 0.5086, 0.6523], ["H", "4e", 0.1916, 0.6179, 0.7115], ["H", "4e", 0.2151, 0.1303, 0.7714], ["H", "4e", 0.2846, 0.1069, 0.9239], ["O", "4e", 0.2328, 0.5171, 0.8517], ["O", "4e", 0.3539, 0.5083, 0.3301], ["S", "4e", 0.0933, 0.7057, 0.442], ["S", "4e", 0.2215, 0.1378, 0.4999], ["S", "4e", 0.3659, 0.662, 0.1816]]}}, "values": {"formation_energy_eV_per_atom": -0.11, "energy_above_hull_meV_per_atom": 347, "cohesive_energy_eV_per_atom": 4.6, "band_gap_eV": 1.89, "gap_is_direct": false, "least_direct_gap_eV": 1.9, "density_g_per_cm3": 1.87, "volume_Å3_per_atom": 12.21, "magnetic_order": "none", "covalent_groups_of_non_metals_per_formula_unit": {"C5H4O2S3": 1}, "dimensions_of_bonding": 0, "is_polar": false, "nearest_neighbours_Å": {"C–H": 1.09, "C–O": 1.35, "C–S": 1.66}, "neighbours": {"C1 and C4": "1 O at 1.35 Å, 1 C at 1.36 Å (O–C–C 124 to 125°) and 1 S at 1.74 Å", "C2": "3 S (1 at 1.66 and 2 at 1.73 Å)", "C3 and C5": "2 H at 1.09 Å (110° apart), 1 O at 1.45 Å and 1 C at 1.51 Å (O–C–C 111°)", "H1, H2, H3 and H4": "1 C at 1.09 Å", "O1 and O2": "2 C at 1.35 to 1.45 Å (110 to 112° apart)", "S1": "1 C at 1.66 Å", "S2 and S3": "2 C at 1.73 to 1.74 Å (97° apart)"}, "lowest_mixture_of_other_formulas": [{"formula": "H2O", "space_group": "R-3", "share_of_atoms": 0.429, "formation_energy_eV_per_atom": -1.067, "structure_is_from": "the Materials Project"}, {"formula": "C", "share_of_atoms": 0.357}, {"formula": "S", "share_of_atoms": 0.214}], "energy_above_that_mixture_meV_per_atom": 347}, "measured": ["Measured at 223 K: a = 5.465 Å, b = 13.430 Å, c = 11.129 Å and β = 118.11° (Wang et al., Acta Crystallographica E, 2011; COD 2230218). The relaxed volume is 5.1% smaller. In the measured cell, the relaxed fractional coordinates put every atom but H within 0.12 Å of its measured place, and every H within 0.22 Å. A measured place of H is often rough, above all where it was found with X-rays, which hardly see H and put it too near the atom that it is bonded to.", "Measured: volume 12.86 Å³/atom (223 K, diffraction)."], "notes_on_the_results": {"notes": ["DFT reaches this structure both by itself and after a learned potential has taken the relaxation's first steps. No distortion of lower symmetry was looked for, except any that an order of spins or orbitals brings, so the crystal may be unstable against one.", "Its volume ends 5% smaller than in the measured structure from which it began. The calculation leaves out thermal and zero-point expansion.", "The strongest bonds, judged by their lengths, form separate C₅H₄O₂S₃ groups, and the shortest contact between those is H–O at 2.72 Å. Between atoms other than H it is O–S at 3.04 Å.", "No moments survive from a start with parallel spins.", "The band gap is indirect, from a point near k = (0.37, 0.02, −0.69) to the zone-boundary point k = (0.5, 0, 0). At their nearest, the two edges' k-points lie 0.20 Å⁻¹ apart. The least direct gap lies at the zone-boundary point k = (0.5, 0, 0). Here k is in the reciprocal axes of the conventional cell.", "In our tests on crystals of molecules, so narrow a gap in r²SCAN+rVV10 was typically 25 to 40% narrower than HSE06's, which may itself be too narrow."]}, "run_times": {"relaxation_and_ground_state": ["The learned potential PET-MAD, first guess at the structure, which DFT may not use (56 atoms): 23 s on 4 vCPUs (Intel Xeon).", "r²SCAN+rVV10 single point, 2 runs (56 atoms, spin-polarised): 9 s (16 k-points) and 9 s (20 k-points) on 16 vCPUs (AMD EPYC).", "r²SCAN+rVV10 relaxation, 5 runs (56 atoms): from 14 s (20 k-points, 2 steps) to 63 s (16 k-points, 12 steps) on 16 vCPUs (Intel Xeon), summing to 2.9 min.", "r²SCAN+rVV10 single point with band energies, 3 runs (56 atoms, 20 k-points): from 17 s (bands at 58 k-points) to 26 s (bands at 17 k-points) on 16 vCPUs, summing to 62 s.", "Together these used 69 vCPU-minutes."]}}